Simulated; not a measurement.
{"material": "amorphous SiO₂/largely crystalline HfO₂ with an oxide layer of 50% Nd and 50% U, at 3.6×10¹⁴ cations/cm²", "family": "thinner and thicker dipole layers between amorphous silica and largely crystalline hafnia", "design": {"dopant": "U", "codopant": "Nd", "share": 50, "cations": 4}, "added_cations_1e14_per_cm2": {"Nd": 1.81, "U": 1.81}, "method": "Learned potentials made this structure. NEP89 quenched the two films, and PET-MAD relaxed them, and then, with every mass set to 25 u, melted the middle of the stack at 5000 K, held it at 3200 K for 4.5 ps, cooled it to 1400 K in 9 ps and then to 100 K, and relaxed it. r²SCAN in our DFT code at 500 eV (PAW, Γ point, dipole correction) then relaxed it for up to 12 steps, towards 0.12 eV/Å. Atoms tagged 0 stayed where the potentials put them, and those tagged 2 moved as one body. The undoped stacks' and crystalline oxides' values were calculated beforehand in our DFT code, with the same PAW files. A threshold shift is the vacuum step of a blank, which is the same stack with a layer of HfO₂, less this stack's. The learned potential is poor for open 4f shells, so it melted La in place of Nd, and only the DFT relaxation tells the two apart. There Nd is trivalent, with its 4f electrons held in the core, so their levels are left out of the gap. The blank's layer has as many cations as this one. What HSE06 adds to the blank is taken from a blank with eight. No cell was tested for whether bonds still join the silica to the hafnia.", "check_against_measurements": "At this dose the method failed its check. With La, Al and Y, mean shifts from the blank were 0.165 V off, where predicting no shift gives 0.166, though the three came out in the measured order. From the stack with no layer, which wasn't the check's zero, they were 0.05 V off. The measured values were interpolated or scaled from other doses, and the other elements and quantities are unchecked at this one. No measured shift was compared for Nd. No measured shift was compared for U.", "limits": "There is no silicon channel, gate metal or fixed charge, and the layer was put at the interface by hand. The potentials have no explicit long-range electrostatics. PET-MAD's energies favour large dipoles more than r²SCAN's do, so it probably exaggerates differences between layers. The slab's free faces can set its gap. The melt's height is fixed by an assumed volume for each oxide, which the added thickness mostly repeats.", "note": "This is one small glass. Its step scatters from glass to glass by 0.6 to 1.2 V, depending on the layer, so only the mean of many is a prediction. A state's shares are as our DFT code divides it among the atoms, and another division would give other shares.", "caution": "Some of these results are doubtful; see the notes after them.", "zero_of_the_shifts": "The blank only adds HfO₂ to HfO₂, which should shift nothing, yet its vacuum step lies 0.21 ± 0.05 V from that of the stack with no layer, for an unknown cause. So the zero of these shifts is unsure by about that much, and those from the blank were mostly more negative than the measured ones.", "threshold_shift_of_all_cells_V": {"mean": -0.228, "standard_error": 0.063, "cells": 125, "mean_from_the_stack_with_no_layer": -0.016}, "r2SCAN": {"vacuum_step_hafnia_less_silica_eV": -0.479, "slab_gap_eV": 0.723, "highest_filled_state_shares": {"Si": 0.0, "O": 0.96, "Hf": 0.04, "Nd": 0.0, "U": 0.0}, "lowest_empty_state_shares": {"Si": 0.0, "O": 0.08, "Hf": 0.0, "Nd": 0.0, "U": 0.91}, "threshold_shift_V": -0.673, "largest_force_left_eV_per_angstrom": 0.063, "dopants": {"Nd": {"effective_coordination_number": 5.37, "oxygen_bond_angstrom": 2.361, "share_of_its_oxygens_on_Si": 0.46, "share_of_its_oxygens_on_Hf": 0.85}, "U": {"effective_coordination_number": 4.02, "oxygen_bond_angstrom": 1.993, "share_of_its_oxygens_on_Si": 0.36, "share_of_its_oxygens_on_Hf": 0.64}}, "Si_O_Si_bridges": 39, "oxygens_on_one_Si": 18, "O_O_bonds": 0}, "structure_from_the_learned_potentials": {"cell_angstrom": [10.5, 10.5, 28.0], "elements": "Si O O O O Si O Si O O O O O O O O Si O O O O Si Si O Si Si Si Si O O O O O O O O O Si O O O Si Si O O O Si O Si Si Si Si O O Si O O O O O O O Si Si O O Si Si O Si O O Hf O O O Hf O O Hf O Hf Hf Hf O O O Hf Hf Hf O O O O O O O O O O O Hf O Hf Hf O O O Hf Hf O Hf O Hf O O O O O Hf Hf O O O O O Hf O O O O Hf Hf O Hf O O O O O O O Hf Hf Nd O O O U O O O O Nd O O U", "tags": "1111100110011010000000000111011101111111110010011001101101101011000000012121111111212112121212121221222211211111112122222122211122122111222212221111111111111", "positions_angstrom": [[2.732, 0.005, 11.015], [6.994, 3.581, 10.82], [4.388, 0.595, 13.77], [10.002, 5.467, 11.369], [4.203, 10.414, 10.342], [8.188, 0.898, 6.668], [1.486, 5.811, 5.02], [3.864, 1.866, 12.961], [7.21, 5.847, 11.913], [5.612, 6.841, 7.016], [10.018, 4.666, 8.279], [4.327, 8.365, 14.183], [8.969, 6.959, 16.67], [2.063, 1.444, 7.64], [8.353, 9.309, 10.456], [3.98, 1.221, 5.691], [5.26, 0.381, 6.262], [0.76, 6.857, 7.335], [5.217, 0.581, 7.862], [10.128, 4.132, 5.772], [8.543, 2.496, 6.995], [6.962, 6.324, 7.815], [1.515, 7.2, 5.929], [6.756, 0.891, 5.856], [4.861, 9.972, 8.97], [0.913, 6.14, 11.198], [0.038, 1.927, 10.88], [7.137, 9.688, 16.497], [9.312, 0.175, 5.694], [2.935, 1.52, 11.669], [6.323, 9.391, 12.711], [1.348, 2.972, 10.501], [3.102, 7.544, 6.142], [6.33, 6.732, 15.33], [5.111, 2.571, 12.203], [0.325, 0.603, 11.724], [6.195, 9.307, 9.504], [9.998, 10.077, 15.807], [1.802, 10.399, 9.701], [10.281, 1.49, 9.291], [6.576, 5.624, 9.215], [6.74, 2.463, 12.016], [1.259, 4.335, 5.733], [4.125, 8.691, 8.277], [1.575, 5.702, 9.66], [7.865, 5.227, 6.949], [2.407, 1.551, 6.009], [6.965, 8.382, 17.498], [5.203, 9.669, 13.963], [0.943, 5.465, 8.156], [9.067, 4.085, 7.028], [7.689, 9.169, 8.975], [7.226, 1.002, 11.52], [0.387, 9.993, 7.559], [7.656, 9.97, 11.822], [6.026, 9.869, 15.348], [1.448, 0.438, 5.313], [0.101, 8.974, 16.857], [2.946, 3.087, 13.556], [7.754, 7.709, 8.247], [7.458, 3.032, 13.313], [8.077, 10.421, 8.014], [6.369, 5.109, 10.726], [2.535, 4.695, 13.616], [0.643, 8.482, 5.376], [5.111, 9.277, 5.937], [0.287, 9.986, 5.935], [4.492, 8.036, 6.82], [2.027, 2.975, 5.276], [0.948, 0.635, 8.56], [1.867, 4.512, 7.236], [0.026, 4.895, 16.989], [8.487, 9.761, 21.442], [2.492, 2.506, 16.493], [4.606, 9.754, 22.928], [7.814, 4.369, 17.42], [9.392, 4.326, 18.585], [0.87, 7.674, 11.51], [3.778, 5.53, 14.069], [8.704, 4.477, 12.529], [1.376, 0.289, 18.626], [5.249, 8.218, 18.995], [0.652, 0.999, 22.539], [3.011, 1.54, 18.042], [7.372, 1.012, 21.159], [7.353, 0.517, 17.344], [1.219, 4.824, 14.51], [5.903, 1.007, 22.552], [4.231, 6.824, 15.51], [3.244, 6.245, 21.448], [8.48, 9.493, 15.553], [1.797, 9.747, 22.966], [3.365, 6.312, 19.33], [4.606, 6.248, 22.93], [9.548, 2.859, 11.674], [1.798, 6.244, 22.967], [8.995, 9.746, 19.249], [7.051, 6.26, 22.98], [1.801, 2.745, 22.966], [6.031, 6.272, 18.956], [4.656, 4.504, 20.965], [0.654, 7.997, 22.543], [4.652, 1.002, 20.967], [0.653, 4.497, 22.542], [0.472, 9.317, 12.78], [4.043, 3.06, 9.079], [4.609, 2.756, 22.922], [2.104, 7.092, 16.028], [7.005, 6.132, 17.14], [9.542, 7.957, 18.507], [9.866, 0.929, 16.705], [4.418, 4.841, 18.796], [3.505, 9.453, 19.272], [10.051, 1.018, 18.776], [9.899, 1.011, 20.955], [0.264, 2.818, 18.393], [9.903, 8.006, 20.96], [4.656, 7.996, 20.97], [9.856, 9.76, 22.913], [5.903, 4.507, 22.554], [8.489, 6.26, 21.448], [8.799, 6.239, 19.253], [7.374, 8.008, 21.162], [7.052, 2.758, 22.974], [7.049, 9.758, 22.972], [4.287, 7.989, 17.24], [0.207, 6.377, 15.545], [4.984, 1.633, 18.043], [2.125, 0.997, 21.151], [9.857, 6.255, 22.921], [4.861, 5.276, 16.898], [8.487, 2.761, 21.444], [3.242, 9.748, 21.449], [10.383, 7.805, 14.141], [6.544, 1.115, 19.02], [1.018, 7.605, 18.687], [9.901, 4.509, 20.959], [2.13, 7.995, 21.158], [7.374, 4.514, 21.164], [2.126, 4.496, 21.153], [8.34, 2.465, 19.316], [9.86, 2.757, 22.915], [5.905, 8.004, 22.557], [3.242, 2.748, 21.444], [7.997, 7.507, 13.908], [6.238, 9.805, 19.568], [2.43, 9.58, 12.254], [0.399, 10.44, 14.542], [2.226, 8.78, 17.652], [4.749, 5.068, 10.945], [2.94, 10.196, 16.664], [3.273, 3.122, 19.281], [8.843, 9.523, 12.81], [0.507, 2.875, 15.833], [9.138, 5.4, 14.218], [2.095, 5.179, 12.046], [3.169, 3.782, 10.477]]}, "structure_after_r2SCAN": {"cell_angstrom": [10.5, 10.5, 28.0], "elements": "Si O O O O Si O Si O O O O O O O O Si O O O O Si Si O Si Si Si Si O O O O O O O O O Si O O O Si Si O O O Si O Si Si Si Si O O Si O O O O O O O Si Si O O Si Si O Si O O Hf O O O Hf O O Hf O Hf Hf Hf O O O Hf Hf Hf O O O O O O O O O O O Hf O Hf Hf O O O Hf Hf O Hf O Hf O O O O O Hf Hf O O O O O Hf O O O O Hf Hf O Hf O O O O O O O Hf Hf Nd O O O U O O O O Nd O O U", "tags": "1111100110011010000000000111011101111111110010011001101101101011000000012121111111212112121212121221222211211111112122222122211122122111222212221111111111111", "positions_angstrom": [[2.764, 0.087, 10.993], [7.182, 3.604, 10.698], [4.617, 0.673, 13.698], [10.117, 5.534, 11.315], [4.233, 10.481, 10.321], [8.188, 0.898, 6.668], [1.486, 5.811, 5.02], [4.1, 1.907, 12.843], [7.344, 5.866, 11.886], [5.612, 6.841, 7.016], [10.018, 4.666, 8.279], [4.549, 8.48, 14.147], [9.252, 7.104, 16.52], [2.063, 1.444, 7.64], [8.429, 9.27, 10.408], [3.98, 1.221, 5.691], [5.26, 0.381, 6.262], [0.76, 6.857, 7.335], [5.217, 0.581, 7.862], [10.128, 4.132, 5.772], [8.543, 2.496, 6.995], [6.962, 6.324, 7.815], [1.515, 7.2, 5.929], [6.756, 0.891, 5.856], [4.861, 9.972, 8.97], [1.031, 6.195, 11.143], [0.157, 1.985, 10.87], [7.43, 9.847, 16.418], [9.312, 0.175, 5.694], [3.036, 1.608, 11.637], [6.571, 9.454, 12.712], [1.452, 3.015, 10.394], [3.102, 7.544, 6.142], [6.607, 6.895, 15.26], [5.318, 2.484, 11.958], [0.57, 0.687, 11.692], [6.209, 9.32, 9.505], [10.274, 10.261, 15.745], [1.853, 10.4, 9.665], [10.31, 1.512, 9.311], [6.577, 5.644, 9.211], [6.954, 2.485, 11.895], [1.259, 4.335, 5.733], [4.125, 8.691, 8.277], [1.657, 5.71, 9.622], [7.865, 5.227, 6.949], [2.407, 1.551, 6.009], [7.296, 8.536, 17.42], [5.446, 9.763, 13.936], [0.943, 5.465, 8.156], [9.067, 4.085, 7.028], [7.696, 9.164, 8.966], [7.526, 1.038, 11.457], [0.387, 9.993, 7.559], [7.866, 9.991, 11.784], [6.275, 10.002, 15.309], [1.448, 0.438, 5.313], [0.362, 9.16, 16.796], [3.296, 3.232, 13.394], [7.754, 7.709, 8.247], [7.551, 3.121, 13.225], [8.077, 10.421, 8.014], [6.506, 5.108, 10.718], [2.777, 4.786, 13.567], [0.643, 8.482, 5.376], [5.111, 9.277, 5.937], [0.287, 9.986, 5.935], [4.492, 8.036, 6.82], [2.027, 2.975, 5.276], [0.948, 0.635, 8.56], [1.867, 4.512, 7.236], [0.339, 5.052, 16.969], [8.805, 9.947, 21.34], [2.902, 2.583, 16.451], [4.924, 9.94, 22.826], [8.137, 4.532, 17.35], [9.69, 4.489, 18.55], [1.052, 7.724, 11.454], [3.98, 5.687, 13.978], [8.853, 4.562, 12.543], [1.684, 0.43, 18.53], [5.568, 8.385, 18.91], [0.97, 1.186, 22.437], [3.39, 1.639, 18.016], [7.69, 1.198, 21.056], [7.663, 0.679, 17.248], [1.469, 4.845, 14.477], [6.222, 1.193, 22.45], [4.526, 6.929, 15.442], [3.562, 6.431, 21.346], [8.76, 9.659, 15.451], [2.116, 9.933, 22.864], [3.657, 6.481, 19.213], [4.925, 6.435, 22.827], [9.735, 2.926, 11.727], [2.117, 6.43, 22.864], [9.286, 9.934, 19.149], [7.37, 6.447, 22.878], [2.12, 2.932, 22.863], [6.322, 6.432, 18.875], [4.975, 4.69, 20.862], [0.973, 8.184, 22.441], [4.971, 1.188, 20.865], [0.972, 4.683, 22.44], [0.689, 9.365, 12.774], [4.102, 3.134, 9.091], [4.928, 2.942, 22.819], [2.381, 7.211, 15.963], [7.295, 6.266, 17.07], [9.814, 8.14, 18.412], [10.167, 1.129, 16.613], [4.705, 5.0, 18.714], [3.823, 9.648, 19.157], [10.383, 1.168, 18.714], [10.218, 1.198, 20.853], [0.591, 2.981, 18.342], [10.222, 8.192, 20.857], [4.975, 8.183, 20.868], [10.175, 9.947, 22.811], [6.221, 4.693, 22.452], [8.808, 6.446, 21.346], [9.084, 6.417, 19.139], [7.693, 8.195, 21.06], [7.37, 2.944, 22.872], [7.367, 9.944, 22.869], [4.58, 8.128, 17.149], [0.499, 6.467, 15.505], [5.345, 1.819, 17.965], [2.444, 1.183, 21.049], [10.176, 6.441, 22.819], [5.18, 5.416, 16.814], [8.806, 2.947, 21.341], [3.561, 9.934, 21.347], [10.667, 7.88, 14.1], [6.89, 1.282, 18.937], [1.279, 7.751, 18.592], [10.219, 4.695, 20.856], [2.448, 8.182, 21.056], [7.692, 4.7, 21.061], [2.444, 4.683, 21.05], [8.665, 2.646, 19.218], [10.178, 2.943, 22.813], [6.223, 8.19, 22.454], [3.56, 2.935, 21.342], [8.316, 7.637, 13.959], [6.542, 9.98, 19.466], [2.61, 9.636, 12.241], [0.667, 10.548, 14.463], [2.531, 8.885, 17.564], [4.871, 5.009, 10.972], [3.178, 10.286, 16.531], [3.578, 3.27, 19.19], [9.092, 9.551, 12.722], [0.878, 3.037, 15.96], [9.371, 5.509, 14.167], [2.23, 5.215, 11.995], [3.257, 3.823, 10.502]]}, "notes_on_the_results": {"known_limit": "Where our DFT code holds a lanthanide's 4f shell in the core, it uses pslibrary's PAW files with an added f projector. That projector was set by agreement with VASP, so a repeat in VASP isn't wholly independent. "}, "run_times": ["melt and quench of 2 cells with the learned potential PET-MAD, 64 runs (157 atoms): 1,991 to 5,179 s each on 4 vCPUs (AMD EPYC, Intel Xeon).", "r²SCAN relaxation in our DFT code, 126 runs (157 atoms): 367 to 2,082 s each on 16 vCPUs (AMD EPYC, Intel Xeon).", "HSE06 single point in our DFT code, 4 runs (157 atoms): 545 to 947 s each on 16 vCPUs (AMD EPYC)."]}